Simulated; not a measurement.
{"formula": "C9H12OS5", "space_group": "P-1", "property": "effective masses", "method": {"name": "r²SCAN+rVV10 without spin–orbit coupling or phonons, as the bare bands' conductivity masses, averaged over each edge's carriers at 300 K", "program": "The DFT code and BoltzTraP2 26.3.1"}, "notes": ["A carrier's mass is the harmonic mean over directions.", "The distance to the next band is the least at one k-point, among the states within 0.1 eV of the edge.", "Coordinates of k are in the reciprocal axes of the conventional cell.", "The remaining notes are on the crystal's structure and ground state.", "In a crystal of molecules, the gap in r²SCAN+rVV10 was typically 35 to 45% narrower than by G₀W₀ in our tests."], "caution": "Some of these results are doubtful; see the notes after them.", "values": {"electron_mass_mₑ": 3.4, "electron_masses_by_direction_mₑ": {"at 14° from [110]": 1.9, "at 8° from [1−1−1]": 4.3, "at 8° from [101]": 9.5}, "electron_density_of_states_mass_mₑ": 3.7, "effective_density_of_conduction_states_at_300_K_per_cm3": 1.8e+20, "conduction_bottom_at": "zone-boundary point k = (0.5, −0.5, 0)", "distance_to_the_next_conduction_band_eV": 0.27, "hole_mass_mₑ": 4.2, "hole_masses_by_direction_mₑ": {"at 20° from [1−10]": 2.3, "at 8° from [11−1]": 4.7, "at 17° from [111]": 13}, "hole_density_of_states_mass_mₑ": 3.9, "effective_density_of_valence_states_at_300_K_per_cm3": 1.9e+20, "valence_top_at": "Γ", "distance_to_the_next_valence_band_eV": 0.04}, "structure": {"cell": {"a": 8.248, "b": 8.619, "c": 9.791, "alpha": 98.38, "beta": 106.61, "gamma": 113.12}, "sites": [["C", "2i", 0.017, 0.3284, 0.1303], ["C", "2i", 0.1125, 0.9875, 0.3073], ["C", "2i", 0.1806, 0.7677, 0.871], ["C", "2i", 0.2136, 0.8801, 0.3457], ["C", "2i", 0.2248, 0.3266, 0.8599], ["C", "2i", 0.2218, 0.3064, 0.0103], ["C", "2i", 0.3308, 0.6878, 0.4917], ["C", "2i", 0.341, 0.8608, 0.2925], ["C", "2i", 0.4072, 0.9381, 0.1802], ["H", "2i", 0.051, 0.4645, 0.1274], ["H", "2i", 0.1194, 0.335, 0.2349], ["H", "2i", 0.1229, 0.0235, 0.2069], ["H", "2i", 0.1487, 0.4007, 0.8211], ["H", "2i", 0.1731, 0.1082, 0.3992], ["H", "2i", 0.188, 0.7006, 0.7707], ["H", "2i", 0.2133, 0.9032, 0.8696], ["H", "2i", 0.2853, 0.2212, 0.0447], ["H", "2i", 0.3074, 0.4374, 0.092], ["H", "2i", 0.3349, 1.0133, 0.1387], ["H", "2i", 0.3719, 0.4018, 0.8703], ["H", "2i", 0.4403, 0.9725, 0.7689], ["O", "2i", 0.0318, 0.2359, 0.006], ["S", "2i", 0.1358, 0.1246, 0.7143], ["S", "2i", 0.1671, 0.7692, 0.4763], ["S", "2i", 0.3747, 0.7737, 0.0204], ["S", "2i", 0.3699, 0.5762, 0.6104], ["S", "2i", 0.4442, 0.7354, 0.3683]], "relaxed_in": "r²SCAN+rVV10", "starting_structure": "a measured one from the Crystallography Open Database"}, "ground_state": {"method": "r²SCAN+rVV10", "program": "dft", "energy_above_hull_meV_per_atom": 168, "magnetic_order": "none"}, "notes_on_the_results": {"notes": ["HSE06 puts the valence top at zone-boundary point k = (0.5, −0.5, 0), so the holes' masses may differ from these.", "The remaining notes are on the crystal's structure and ground state.", "Its volume ends 6% smaller than in the measured structure from which it began. The calculation leaves out thermal and zero-point expansion."], "on_the_method": {"known_error": "We have no test on crystals of molecules or on bands as narrow as its electrons' and holes', whose masses depend strongly on the functional, and whose real carriers often hop as small polarons."}}, "run_times": {"this_property": ["r²SCAN+rVV10 single point with band energies, 5 runs (54 atoms, 3×3×3 k-mesh): from 18 s (bands at 51 k-points) to 52 s (bands at 320 k-points) on 16 vCPUs (AMD EPYC), summing to 2.8 min.", "BoltzTraP2, band interpolation and Boltzmann transport (54 atoms, 7 bands, 401 irreducible k-points): 5 s on 4 vCPUs (Intel Xeon).", "Together these used 46 vCPU-minutes."]}}